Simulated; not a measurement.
{"formula": "LaGdO3", "space_group": "Pnma", "property": "altermagnetism and spin splitting", "method": {"name": "r²SCAN", "program": "dft", "known_error": "Its classing of a given order agreed with a second analysis for all 137 antiferromagnets in our tests, and r²SCAN overstated the largest splitting by 40% in the one metal that we set against photoemission (Yang et al., arXiv:2405.12575)."}, "notes": ["These values belong to the calculated collinear order, which may well not be the real one, and another order would have others.", "A mean splitting is over a k-mesh with points where symmetry allows no splitting, which in our tests made it typically 5% too low, and can hide most of a small one.", "The search can miss an order that alternates from cell to cell, which would be no altermagnet. In our tests on 166 altermagnets that such a search had put below all other sorts of order, a missed one cut that lead by over 25% in a quarter of them, and lay below the altermagnet in two.", "The remaining notes are on the crystal's structure and ground state.", "The gap in r²SCAN is typically 20 to 30% too narrow, by our tests.", "r²SCAN can choose the wrong magnetic order, or give one to a crystal that really has none."], "caution": "Some of these results are doubtful; see the notes after them.", "structure": {"cell": {"a": 6.151, "b": 8.641, "c": 5.938}, "sites": [["La", "4c", 0.0491, 0.25, 0.484], ["Gd", "4a", 0, 0, 0], ["O", "4c", 0.4336, 0.25, 0.6365], ["O", "8d", 0.1914, 0.5727, 0.6894]], "relaxed_in": "r²SCAN", "starting_structure": "a guess, made by putting other elements into another crystal's structure, and relaxing or resizing it with learned potentials"}, "values": {"is_altermagnet": true, "largest_spin_moment_within_a_sphere_μB": 6.84, "wave_type": "d", "mean_splitting_in_the_top_1_eV_of_filled_states_eV": 0.015, "mean_splitting_in_the_bottom_1_eV_of_empty_states_eV": 0.006, "largest_splitting_in_those_filled_states_eV": 0.133, "is_clearly_below_other_sorts_of_order": false, "best_other_order_less_best_altermagnet_meV_per_magnetic_atom": 0.1}, "ground_state": {"method": "r²SCAN", "program": "dft", "energy_above_hull_meV_per_atom": 36, "magnetic_order": "antiferromagnetic", "kind_of_order_is_decided_in_this_method": false}, "notes_on_the_results": {"notes": ["In the calculated order, spins are opposed in all of the Gd–Gd pairs at 4.27 Å and in all at 4.32 Å. The real crystal's pattern can be another.", "It is an altermagnet, of d-wave type. No translation or inversion takes one spin's atoms to the other's, but a twofold screw rotation does. So the two spins' bands are split, with a sign that changes across two surfaces through Γ. Of the orders that were searched, the best that isn't an altermagnet lies within 0.5 meV per Gd of it, which is too close to rank. That compares the best order of each sort on the structure and k-points of the search's rougher runs, and so leaves out what each gains by relaxing. Some planes of its magnetic atoms lie 4.3 Å apart, and with the spins reversed in every other period across those it would be no altermagnet. With no atom moved, that order lies within 0.5 meV per Gd of it, which is too close to rank. The energy that is given for the best other order counts that one too.", "The splittings leave out spin–orbit coupling, and are between each band and the same band of the other spin at its k-point. The largest splitting found in the top 1 eV of the filled states is 0.13 eV, between −0.57 and −0.44 eV from the valence top, at a point near k = (0, 0.33, 0.17). Bands are paired in order of energy, which understates a splitting where they cross. Here k is in the reciprocal axes of the conventional cell.", "The remaining notes are on the crystal's structure and ground state.", "Another structure of this formula, one built by analogy with a form of GdErO₃, in space group C2, lies 19 meV per atom below the crystal.", "The magnetic order is undecided, since the lowest states are too close to rank with confidence.", "The gap depends on the order: in r²SCAN and on the same k-points, another state, with a net moment of 3.5 μB per formula unit, has a gap that is 0.27 eV narrower."]}, "run_times": {"this_property": ["r²SCAN single point (20 atoms, 36 k-points, spin-polarised): 22 s on 4 vCPUs (AMD EPYC).", "r²SCAN single point (40 atoms, 18 k-points, spin-polarised): 22 s on 16 vCPUs (AMD EPYC).", "Together these used 7.3 vCPU-minutes."]}}